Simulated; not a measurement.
{"formula": "CuV(C4H4N2)2F6·4H2O", "space_group": "P2/c", "property": "a calculation that gave no result", "of": {"calculation": "magnetocrystalline anisotropy", "settings": {"functional": "r2SCAN", "self-consistent": false}}, "method": {"name": "magnetocrystalline anisotropy, for the crystal as relaxed in r²SCAN+rVV10", "program": "dft"}, "notes": ["The remaining notes are on the crystal's structure and ground state.", "Without a U, the gap in r²SCAN+rVV10 of a compound with moments on an open d shell can be several times too narrow.", "r²SCAN+rVV10 can choose the wrong magnetic order, or give one to a crystal that really has none."], "caution": "The crystal's structure or ground state is in some doubt; see the notes after the results.", "structure": {"cell": {"a": 8.31, "b": 9.718, "c": 9.62, "beta": 91.9}, "sites": [["N", "4g", 0.0016, 0.1007, 0.1016], ["N", "4g", 0.0036, 0.3974, 0.1002], ["H", "4g", 0.1626, 0.2955, 0.5305], ["H", "4g", 0.1694, 0.4773, 0.7081], ["H", "4g", 0.1851, 0.0084, 0.8116], ["H", "4g", 0.1877, 0.19, 0.9941], ["H", "4g", 0.371, 0.0689, 0.666], ["H", "4g", 0.3717, 0.3512, 0.9502], ["H", "4g", 0.3766, 0.1671, 0.545], ["H", "4g", 0.3803, 0.4709, 0.8478], ["Cu", "2e", 0, 0.2503, 0.25], ["V", "2f", 0.5, 0.2344, 0.25], ["C", "4g", 0.0893, 0.3865, 0.5152], ["C", "4g", 0.0931, 0.4891, 0.6155], ["C", "4g", 0.1014, 0.0047, 0.8952], ["C", "4g", 0.1029, 0.1058, 0.9968], ["O", "4g", 0.3024, 0.131, 0.6115], ["O", "4g", 0.3041, 0.4117, 0.8936], ["F", "2f", 0.5, 0.0423, 0.25], ["F", "2f", 0.5, 0.425, 0.25], ["F", "4g", 0.2786, 0.2359, 0.266], ["F", "4g", 0.4679, 0.2304, 0.0614]], "relaxed_in": "r²SCAN+rVV10", "starting_structure": "a measured one from the Crystallography Open Database"}, "ground_state": {"method": "r²SCAN+rVV10", "program": "dft", "energy_above_hull_meV_per_atom": 207, "magnetic_order": "antiferromagnetic", "kind_of_order_is_decided_in_this_method": false}, "notes_on_the_results": {"notes": ["The anisotropy is not settled, since second variation couldn't be solved, and self-consistent runs alone aren't made for an order of so low a symmetry. The finest k-mesh has 12 points, with a smearing of 0.05 eV.", "The remaining notes are on the crystal's structure and ground state.", "The crystal's relaxation began in space group P4/nbm with 80 atoms in the primitive cell, and didn't keep that symmetry.", "The magnetic order is undecided, since the lowest states are too close to rank with confidence."]}, "run_times": {"this_calculation": ["r²SCAN single point with force-theorem magnetic anisotropy, stopped by an error (160 atoms, 12 k-points, spin-polarised): 36 min on 16 vCPUs (AMD EPYC).", "r²SCAN single point (160 atoms, 12 k-points, spin-polarised): 14 min on 16 vCPUs (AMD EPYC).", "pymatgen, Ewald sums of magnetic dipoles: 1 s on 4 vCPUs (Intel Xeon).", "Together these used 13 vCPU-hours."]}}